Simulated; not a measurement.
{"material": "amorphous Ga₉₁Mg₉ oxide", "family": "amorphous oxide semiconductors", "design": {"base": "Ga", "second": "Mg", "second_percent": 9, "third": null, "third_percent": 0, "fourth": null, "fourth_percent": 0}, "nominal_atomic_percent": {"Ga": 37.07, "Mg": 3.67, "O": 59.27}, "method": "One cell of this glass, which learned potentials quenched from the melt and DFT then relaxed. One cell's values scatter about the glass's. Springs kept the hot anions from pairing. So fast a quench leaves more disorder than a real glass has, and the composition may really crystallise or unmix. VASP then calculated the cells in r²SCAN+rVV10 at one k-point, without spin. A cell counts as relaxed if no force is over 0.15 eV/Å. A learned potential proposes how the ions follow a strain or a field, and directions in which it slides are pinned. That can leave one cell's modulus a fifth too high. The moduli are Voigt's averages, an upper bound. Neighbours are counted within 1.32 times the cation's usual distance to its three nearest anions, and their means are over the cations. The mean bond length averages each kind of bond's median. The formation energy is from the elements' crystals and molecules, whose runs had their own cutoff and k-meshes, with no correction. The electrons' responses are plain r²SCAN's. The spectrum is of independent electrons on a finer mesh, with the empty bands raised by HSE06's shift. Tauc's line is fitted where α is 30,000 to 200,000 per cm, and no gap is given where it ends well below the cells' lowest transitions. The index is at 633 nm, from ε∞ in a finite field, with that spectrum's dispersion.", "check_against_measurements": {"summary": "Against measurements on dense films and bulk glasses of oxides and oxynitrides, this method's mean error, and its root-mean-square error in a change, were: density 1% low and 5% (45 cases); Young's modulus 18% low and 21% (29 cases); index 1% high and 3% (34 cases); dielectric constant κ 3% low and 37% (76 cases); Tauc gap 13% low and 23% (31 cases, and 1 with no value). Over amorphous materials of all sorts, they were 1% high and 2% for 50 bond lengths, and 1% high and 13% for 53 coordination numbers. No formation energy or thermal conductivity was compared.", "properties": {"density": {"bar": "met", "least_change_taken_as_resolved": "12%"}, "Young's modulus": {"bar": "missed, with an error in a change of 21% (23% among films), against a bar of 11% and 64% for predicting no change", "least_change_taken_as_resolved": "26%"}, "refractive index": {"bar": "missed, with an error in a change of 4.1% among films, against a bar of 3.5% and 19% for predicting no change", "least_change_taken_as_resolved": "7%"}, "dielectric constant κ": {"bar": "missed, with an error in a change of 37% (45% among films), against a bar of 15% and 90% for predicting no change", "least_change_taken_as_resolved": "57%"}, "mean bond length": {"bar": "missed, with an error in a change of 2.7% among films, against a bar of 2% and 22% for predicting no change", "least_change_taken_as_resolved": "4%"}, "mean coordination number": {"bar": "missed, with an error in a change of 13% (15% among films), against a bar of 10% and 69% for predicting no change", "least_change_taken_as_resolved": "17%"}}}, "atoms_in_the_cell": {"Ga": 38, "Mg": 4, "O": 61}, "density_g_per_cm3": 5.052, "youngs_modulus_gpa": 125.181, "mean_coordination": 4.595, "mean_bond_length_angstrom": 1.907, "formation_energy_ev_per_atom": -2.084, "static_dielectric_constant": 10.295, "refractive_index": 1.872, "bulk_modulus_gpa": 102.532, "shear_modulus_gpa": 48.276, "electronic_dielectric_constant": 3.404, "hse06_gap_between_levels_at_gamma_ev": 3.385, "failures": [], "structure_from_the_learned_potential": {"cubic_cell_side_angstrom": 10.743, "positions_angstrom": {"Ga": [[8.253, 5.377, 7.385], [1.611, 2.645, 1.8], [1.131, 1.082, 4.823], [1.257, 5.447, 3.415], [3.556, 3.333, 4.338], [8.695, 5.504, 3.216], [8.054, 10.68, 8.563], [6.134, 5.01, 9.91], [4.208, 10.739, 2.045], [6.507, 1.593, 10.367], [5.873, 5.892, 1.976], [2.622, 8.849, 10.399], [6.595, 8.234, 3.544], [4.871, 4.787, 6.834], [6.141, 7.871, 6.853], [1.43, 9.848, 7.4], [6.655, 2.623, 6.745], [2.928, 5.623, 0.673], [9.282, 1.865, 1.366], [9.529, 8.528, 3.943], [3.827, 7.012, 8.327], [9.337, 8.27, 7.102], [4.692, 10.209, 8.56], [3.426, 1.597, 7.094], [4.967, 2.984, 1.556], [4.771, 9.991, 5.134], [9.935, 3.54, 5.522], [0.834, 10.35, 1.933], [3.161, 1.135, 10.502], [0.48, 1.415, 9.17], [8.629, 0.518, 5.381], [0.719, 6.389, 6.052], [1.948, 8.802, 4.114], [7.525, 8.121, 0.404], [9.834, 9.551, 10.551], [0.6, 6.845, 8.749], [8.724, 3.106, 8.935], [0.355, 4.264, 10.618]], "Mg": [[7.11, 0.166, 2.619], [7.149, 3.115, 3.726], [3.886, 6.728, 4.773], [0.252, 7.252, 1.367]], "O": [[2.596, 9.899, 2.6], [3.126, 7.08, 10.145], [2.707, 1.948, 5.34], [2.036, 6.491, 1.972], [3.838, 10.129, 0.224], [7.226, 1.706, 5.29], [8.521, 10.064, 3.996], [5.764, 1.111, 1.27], [0.357, 8.811, 3.027], [6.437, 6.573, 0.28], [9.289, 8.066, 0.905], [7.841, 4.778, 9.167], [10.363, 5.843, 2.634], [3.774, 4.817, 5.324], [3.965, 1.265, 8.93], [10.099, 6.27, 7.489], [5.722, 3.273, 10.549], [8.188, 7.27, 3.669], [9.893, 0.088, 1.222], [10.586, 3.148, 9.241], [8.559, 10.035, 6.872], [2.025, 6.618, 7.581], [6.29, 8.879, 5.314], [1.287, 10.071, 5.518], [10.241, 7.883, 5.532], [1.545, 0.985, 7.699], [9.162, 3.766, 7.154], [8.105, 1.815, 2.686], [9.853, 0.22, 9.194], [4.799, 2.86, 6.925], [1.834, 6.877, 4.582], [2.818, 9.346, 8.568], [5.131, 3.044, 3.401], [5.292, 6.95, 3.329], [1.379, 1.185, 0.027], [8.222, 9.045, 9.607], [7.237, 4.763, 2.364], [7.787, 7.191, 7.194], [0.943, 9.044, 0.338], [7.618, 1.833, 8.107], [4.497, 0.073, 6.739], [10.575, 3.208, 1.339], [10.198, 1.666, 5.42], [6.316, 0.071, 9.336], [3.393, 1.851, 1.492], [0.574, 4.73, 5.214], [4.739, 6.719, 6.581], [5.239, 8.421, 8.39], [8.617, 4.213, 4.49], [6.75, 9.048, 1.855], [4.747, 5.344, 8.705], [4.501, 4.885, 1.3], [8.29, 2.136, 10.544], [2.13, 3.984, 0.261], [0.149, 8.669, 8.194], [5.282, 10.653, 3.527], [3.559, 8.677, 4.956], [0.961, 1.228, 2.97], [2.185, 3.823, 3.143], [6.707, 4.512, 6.593], [0.288, 6.079, 10.353]]}}, "structure_relaxed_by_dft": {"cubic_cell_side_angstrom": 10.696, "positions_angstrom": {"Ga": [[8.226, 5.345, 7.335], [1.622, 2.626, 1.791], [1.127, 1.06, 4.79], [1.263, 5.419, 3.411], [3.55, 3.306, 4.327], [8.642, 5.465, 3.19], [8.002, 10.622, 8.505], [6.098, 5.004, 9.848], [4.256, 10.666, 1.996], [6.493, 1.622, 10.243], [5.849, 5.88, 1.981], [2.622, 8.795, 10.369], [6.561, 8.267, 3.515], [4.814, 4.794, 6.792], [6.108, 7.847, 6.832], [1.431, 9.783, 7.354], [6.607, 2.637, 6.744], [2.926, 5.587, 0.674], [9.255, 1.869, 1.407], [9.487, 8.448, 3.899], [3.792, 7.001, 8.288], [9.268, 8.259, 7.078], [4.681, 10.144, 8.585], [3.412, 1.585, 7.079], [4.992, 2.969, 1.561], [4.778, 9.982, 5.126], [9.895, 3.505, 5.505], [0.836, 10.305, 1.885], [3.159, 1.163, 10.464], [0.479, 1.423, 9.137], [8.568, 0.514, 5.286], [0.721, 6.354, 6.032], [1.957, 8.766, 4.068], [7.475, 8.085, 0.346], [9.785, 9.495, 10.474], [0.572, 6.809, 8.72], [8.688, 3.114, 8.936], [0.346, 4.265, 10.599]], "Mg": [[7.119, 0.163, 2.537], [7.112, 3.094, 3.75], [3.87, 6.725, 4.732], [0.248, 7.237, 1.375]], "O": [[2.618, 9.841, 2.534], [3.116, 7.032, 10.116], [2.707, 1.904, 5.306], [2.035, 6.477, 1.968], [3.858, 10.086, 0.169], [7.162, 1.694, 5.302], [8.443, 9.973, 3.93], [5.79, 1.126, 1.244], [0.361, 8.773, 2.992], [6.381, 6.544, 0.268], [9.226, 8.038, 0.914], [7.817, 4.794, 9.133], [10.317, 5.834, 2.637], [3.725, 4.823, 5.276], [3.995, 1.288, 8.909], [10.052, 6.178, 7.462], [5.675, 3.28, 10.474], [8.12, 7.224, 3.624], [9.82, 0.082, 1.202], [10.565, 3.166, 9.192], [8.517, 10.022, 6.808], [2.005, 6.587, 7.554], [6.286, 8.867, 5.312], [1.263, 10.006, 5.482], [10.183, 7.83, 5.514], [1.565, 0.973, 7.682], [9.064, 3.664, 7.122], [8.123, 1.788, 2.775], [9.78, 0.253, 9.145], [4.742, 2.873, 6.871], [1.832, 6.861, 4.565], [2.815, 9.265, 8.52], [5.133, 2.997, 3.42], [5.261, 6.958, 3.315], [1.369, 1.159, 0.054], [8.228, 8.923, 9.461], [7.191, 4.697, 2.334], [7.751, 7.153, 7.138], [0.929, 9.004, 0.318], [7.452, 1.859, 8.201], [4.507, 0.071, 6.752], [10.537, 3.222, 1.373], [10.146, 1.634, 5.381], [6.317, 10.682, 9.372], [3.407, 1.836, 1.504], [0.589, 4.683, 5.2], [4.689, 6.722, 6.539], [5.24, 8.355, 8.406], [8.563, 4.211, 4.505], [6.68, 9.027, 1.778], [4.691, 5.32, 8.662], [4.47, 4.848, 1.355], [8.264, 2.196, 10.56], [2.134, 3.946, 0.237], [0.134, 8.632, 8.17], [5.319, 10.571, 3.493], [3.557, 8.671, 4.937], [0.953, 1.21, 2.942], [2.188, 3.8, 3.127], [6.657, 4.523, 6.558], [0.27, 6.076, 10.341]]}}, "run_times": ["melt and quench on the learned potential PET-MAD-S 1.6 (with VASP's single points, to correct its pressure), 6 runs (98 to 103 atoms): 1,636 to 3,264 s each on 16 vCPUs (AMD EPYC, Intel Xeon).", "r²SCAN+rVV10 relaxation in VASP, 6 runs (98 to 103 atoms): 701 to 1,949 s each on 16 vCPUs (AMD EPYC, Intel Xeon).", "r²SCAN response to a field in VASP, 4 runs (98 to 103 atoms): 1,533 to 2,709 s each on 16 vCPUs (AMD EPYC, Intel Xeon).", "r²SCAN+rVV10 force constants in VASP, 4 runs (98 to 103 atoms): 1,010 to 1,537 s each on 16 vCPUs (AMD EPYC, Intel Xeon).", "r²SCAN+rVV10 elastic constants in VASP, 6 runs (98 to 103 atoms): 1,633 to 3,068 s each on 16 vCPUs (AMD EPYC, Intel Xeon).", "HSE06 levels in VASP, 4 runs (98 to 103 atoms): 323 to 637 s each on 16 vCPUs (AMD EPYC, Intel Xeon).", "r²SCAN optical spectrum in VASP, 4 runs (98 to 103 atoms): 1,470 to 1,870 s each on 16 vCPUs (AMD EPYC, Intel Xeon)."]}